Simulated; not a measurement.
{"material": "amorphous Sn₆₈Al₁₈In₁₄ oxide", "nominal_atomic_percent": {"Al": 6.34, "In": 4.93, "O": 64.79, "Sn": 23.94}, "how_its_cells_were_made": "The learned potential PET-MAD-S 1.6 cooled 6 melts of about 100 atoms (starting temperature 3600 to 3900 K) at 78 to 85 K/ps, with its pressure corrected to DFT's, to 45% of their starting temperature, and then to 300 K in a few ps. VASP, in r²SCAN+rVV10 without spin, then relaxed each glass's atoms and volume at 0 K. Springs kept the hot anions from pairing. So fast a quench leaves more disorder than a real glass has, and the composition may really crystallise or unmix.", "cell": "Number 1 of 6. One cell's values scatter about the glass's.", "atoms_in_the_cell": {"Al": 7, "In": 5, "O": 66, "Sn": 24}, "structure": {"method": "A learned potential's quench, last relaxed in r²SCAN+rVV10 by our DFT code.", "cubic_cell_side_angstrom": 10.761, "positions_angstrom": {"Al": [[1.95, 7.34, 10.42], [3.19, 4.33, 5.16], [10.48, 10.68, 2.67], [2.19, 9.58, 1.5], [7.48, 0.38, 7.78], [0.3, 1.16, 0.22], [5.31, 4.88, 2.84]], "In": [[9.53, 2.64, 8.19], [0.41, 6.02, 3.59], [4.88, 7.95, 1.74], [5.02, 7.04, 5.24], [3.08, 2.59, 0.88]], "O": [[10.16, 0.22, 4.41], [8.85, 1.13, 6.87], [6.49, 9.21, 2.27], [3.81, 9.81, 2.3], [7.14, 4.65, 3.04], [0.05, 7.87, 7.17], [0.92, 0.31, 9.3], [4.24, 4.19, 1.53], [9.52, 1.98, 10.23], [8.56, 4.31, 0.63], [9.65, 3.11, 4.38], [6.66, 5.7, 5.75], [2.61, 7.24, 8.61], [7.18, 2.76, 5.02], [8.88, 10.07, 8.85], [7.35, 0.25, 0.49], [2.73, 9.08, 10.6], [10.62, 1.62, 2.08], [9.68, 5.81, 5.19], [8.56, 4.2, 7.0], [1.43, 1.48, 4.84], [8.23, 6.54, 8.23], [10.44, 10.27, 0.87], [3.36, 8.45, 5.78], [9.71, 8.98, 2.96], [5.65, 3.55, 7.27], [7.82, 7.01, 3.41], [2.64, 2.23, 2.84], [3.51, 3.88, 9.48], [7.14, 1.76, 8.9], [9.95, 6.31, 1.66], [7.7, 0.24, 3.65], [4.98, 1.11, 3.75], [0.24, 8.05, 9.9], [1.59, 4.46, 4.49], [3.51, 0.24, 5.7], [3.48, 5.78, 6.07], [0.82, 10.27, 6.77], [5.57, 8.61, 10.55], [0.56, 4.36, 2.24], [6.61, 2.33, 1.8], [3.32, 1.49, 8.27], [2.08, 0.61, 0.74], [6.46, 9.87, 8.39], [5.43, 7.8, 7.24], [6.02, 0.76, 6.58], [3.81, 9.68, 8.29], [3.7, 6.82, 0.14], [8.31, 7.89, 0.38], [4.71, 4.0, 4.28], [4.64, 6.51, 3.27], [1.08, 5.44, 7.25], [6.03, 6.05, 1.17], [5.45, 6.01, 8.99], [6.17, 3.7, 10.07], [1.14, 2.93, 10.63], [1.4, 7.88, 1.47], [4.49, 1.34, 10.51], [8.72, 9.0, 5.65], [1.41, 10.13, 3.05], [5.91, 8.98, 4.91], [1.37, 5.58, 10.4], [3.38, 2.84, 6.08], [10.23, 4.49, 9.07], [0.85, 2.68, 7.64], [1.05, 7.6, 4.77]], "Sn": [[10.19, 8.27, 1.04], [2.04, 1.33, 6.69], [4.51, 7.87, 9.02], [2.12, 7.16, 6.63], [5.28, 2.34, 5.43], [7.37, 9.36, 10.11], [8.09, 4.6, 4.81], [9.85, 5.92, 7.31], [7.92, 6.03, 1.69], [2.99, 0.09, 9.71], [4.78, 5.12, 10.63], [10.55, 4.53, 0.41], [8.68, 1.43, 4.91], [10.63, 9.17, 5.25], [3.03, 0.43, 3.74], [7.63, 2.37, 0.12], [6.77, 5.27, 7.68], [4.93, 9.71, 6.56], [7.7, 8.9, 3.93], [5.09, 2.44, 8.85], [6.24, 0.44, 2.26], [1.58, 4.2, 8.84], [10.73, 9.48, 8.51], [0.77, 2.82, 3.5]]}}, "density": {"method": "The volume that VASP's r²SCAN+rVV10 gave after the learned potential's quench.", "known_error": "It was 4% from the measured density (root mean square) in 45 oxide glasses and dense films.", "g_per_cm3": 6.22}, "thermal_conductivity": {"method": "Calculated by the harmonic theory of Allen and Feldman, in r²SCAN+rVV10 without spin, by our plane-wave PAW DFT code. That relaxed the cell's atoms again at its volume, to 0.003 eV/Å, and found its force constants by perturbation theory, at 500 eV and Γ. They were interpolated to 4×4×4 wavevectors, with the long-ranged forces of the Born charges. A mode's diffusivity sums its couplings to the others by the heat flux, and we gave that sum's delta function a Gaussian's standard deviation of 1.2 meV, which is four spacings of the lower half of the modes. The modes have Bose–Einstein statistics, and the structure is frozen at every temperature. Anharmonicity, the long free paths of sound waves, any electrons' heat and a film's interfaces are left out.", "known_error": "It usually reads low, and it failed its check on films. For about 55 bulk oxide glasses at room temperature, it gave a median 0.8 of the measured value, and 0.65 to 1.1 for eight in ten. About a quarter of those were measured as diffusivities, which we multiplied by our own heat capacities. For 19 oxide and nitride films the median was 0.8 too, but that range was 0.5 to 1.6, and it predicted the changes between one laboratory's films no better than assuming none. In–Zn and In–Ga–Zn oxides read 0.45 to 0.75, and no oxide of Hf or Zr could be checked. Other temperatures are nearly unchecked, and the cold values can be much lower still, as Si₃N₄'s was at 100 K.", "at_300_k_w_per_m_k": 0.832, "along_x_y_and_z_at_300_k_w_per_m_k": [0.874, 0.831, 0.792], "by_temperature_w_per_m_k": {"100 K": 0.425, "150 K": 0.579, "200 K": 0.692, "250 K": 0.774, "300 K": 0.832, "400 K": 0.905, "500 K": 0.946, "600 K": 0.971}}, "dielectric_response": {"method": "Perturbation theory in r²SCAN+rVV10 by our DFT code, on a shifted 2×2×2 mesh, with the ions' part from the harmonic modes at Γ. One soft mode can dominate that part in a cell.", "known_error": "These weren't themselves checked against measurements. In 356 oxide cells both constants were a median 2% above those of a method in VASP, whose static constant erred by about 25% against measured oxides. That one was 1.6 to 1.8 times too high for five of nine films with much La or Zr, and only 0.4 to 0.6 of the four highest measured constants, those of Nb₂O₅, SrTa₂O₆, LaLuO₃ and a bismuth borate.", "electronic_dielectric_constant": 4.15, "static_dielectric_constant": 13.5, "mean_born_charges_e": {"Al": 3.0, "In": 3.39, "O": -2.07, "Sn": 4.1}}, "run_times": ["r²SCAN+rVV10 relaxation, perturbation theory with a field and Allen–Feldman sums in our DFT code (102 atoms): 636 s on 16 vCPUs (AMD EPYC)."]}